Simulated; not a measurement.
{"formula": "Ca2RhIrSi2", "space_group": "Ibam", "property": "plasma frequency and Fermi velocity", "method": {"name": "r²SCAN", "program": "The DFT code and BoltzTraP2 26.3.1", "known_error": "In our tests on 28 metals, its plasma frequencies missed the measured ones by 13% in the median and were mostly too high, most of all in the magnets Fe and FeSn, at 1.7 and 2.6 times the measured."}, "notes": ["BoltzTraP2 interpolated the bands from 7406 irreducible k-points. The sums over the Fermi surface are at 300 K, without spin–orbit coupling. The plasma frequency is Drude's, unscreened. All electrons are taken to have one mean free path λ, which isn't calculated. Correlations that make electrons heavier are left out."], "structure": {"cell": {"a": 5.814, "b": 13.91, "c": 5.813}, "sites": [["Ca", "8j", 0.2473, 0.1652, 0], ["Rh", "4a", 0, 0, 0.25], ["Ir", "4b", 0.5, 0, 0.25], ["Si", "8j", 0.2477, 0.408, 0]], "relaxed_in": "r²SCAN", "starting_structure": "a calculated one from the Alexandria database"}, "values": {"plasma_frequency_eV": 3.13, "rms_fermi_velocity_1e5_m_per_s": 4.22, "resistivity_times_mean_free_path_1e-16_ohm_m2": 22.7, "lowest_plasma_frequency_eV": 3.0, "highest_plasma_frequency_eV": 3.26, "resistivity_times_mean_free_path_along_best_axis_1e-16_ohm_m2": 22.0, "resistivity_times_mean_free_path_along_worst_axis_1e-16_ohm_m2": 24.2}, "ground_state": {"method": "r²SCAN", "program": "dft", "energy_above_hull_meV_per_atom": 25, "magnetic_order": "none"}, "notes_on_the_results": {"notes": ["The plasma frequency is 3.26 eV along b, 3.12 along c and 3.00 along a, with a root mean square of 3.13. On their own k-mesh, these sums have 0.41 states per eV and atom at the Fermi level.", "The resistivity times λ is 22.0 × 10⁻¹⁶ Ω m² along c, 22.1 along b and 24.2 along a, with a harmonic mean of 22.7."]}, "run_times": {"this_property": ["r²SCAN single point with band energies, 16 runs (12 atoms, 200 k-points): from 11 s (bands at 65 k-points) to 55 s (bands at 1,481 k-points) on 16 vCPUs (AMD EPYC), summing to 7.4 min.", "BoltzTraP2, band interpolation and Boltzmann transport, 5 runs (12 atoms, 6 bands): from 3 s (65 irreducible k-points) to 39 s (2,800 irreducible k-points) on 4 vCPUs (Intel Xeon), summing to 56 s.", "BoltzTraP2, band interpolation and Boltzmann transport (12 atoms, 6 bands, 7,406 irreducible k-points): 2.8 min on 32 vCPUs (Intel Xeon).", "Together these used 3.5 vCPU-hours."]}}